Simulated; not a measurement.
{"formula": "TlIn2NpBr6", "space_group": "R3", "property": "magnetic ordering temperature, exchange couplings and magnons", "method": {"name": "r²SCAN+U (U = 1 eV on Np) fit to collinear orders' energies, with a classical Monte Carlo", "program": "The DFT code and UppASD 6.0.2", "known_error": "Our tests had too few crystals with such spins to give its error."}, "notes": ["These values belong to the calculated collinear order, which may well not be the real one, and another order would have others.", "The couplings are from the energies of collinear orders, with the relaxed crystal held. 10 runs were made, in cells of up to 40 atoms. The k-meshes have 12 to 18 points.", "The Curie–Weiss temperature is much rougher than an ordering temperature, and can have the wrong sign where couplings compete.", "With the same couplings, quantum spins S would have mean-field and Curie–Weiss temperatures (S + 1)/S times as large as these classical ones.", "With a U the couplings and magnons may still be too strong. Classical spins order too low, which can hide that in the temperature.", "The remaining notes are on the crystal's structure and ground state.", "The ground state's moments on neptunium are the spins alone, without the orbital moments that spin–orbit coupling brings. The real moments on neptunium, and their order, may be quite different, or they may vanish.", "With spin–orbit coupling a gap in r²SCAN+U is usually too narrow, so it needn't be nearer the real one than the gap without.", "r²SCAN+U can choose the wrong magnetic order, or give one to a crystal that really has none."], "caution": "Some of these results are doubtful; see the notes after them.", "structure": {"cell": {"a": 8.246, "c": 20.323}, "sites": [["Tl", "3a", 0, 0, 0], ["In", "3a", 0, 0, 0.2101], ["In", "3a", 0, 0, 0.7215], ["Np", "3a", 0, 0, 0.5129], ["Br", "9b", 0.0003, 0.7305, 0.6075], ["Br", "9b", 0.0695, 0.3411, 0.1056]], "relaxed_in": "r²SCAN+U (U = 1 eV on Np)", "starting_structure": "a calculated one from the Alexandria database"}, "values": {"curie_temperature_K": null}, "ground_state": {"method": "r²SCAN+U", "program": "dft", "energy_above_hull_meV_per_atom": 52, "magnetic_order": "ferromagnetic", "kind_of_order_is_decided_in_this_method": false}, "notes_on_the_results": {"notes": ["The fit is too poor for any of the figures below to be given as a value. Such a misfit comes from couplings of more than two spins, from orbitals that are filled differently in different orders, or from longer couplings than could be fitted.", "They are fitted to E = −Σ J e·e over pairs of unit vectors, so a positive J favours parallel spins. There are 2 couplings, out to 8.3 Å, which take in those of longer bonds. The fit misses the energies by 0.01 meV per spin, where those energies span 0.08 meV per spin. The spins are Np 4.0 μB, by the orders' net moments. Spin–orbit coupling is left out, and the functional describes the f moments of Np badly, so what follows may be far from the truth.", "The chief couplings in meV, each with the first atom's number of such neighbours: Np–Np +0.01 (6 at 8.25 Å), +0.01 (6 at 8.28 Å).", "All of one atom's couplings add up to: Np +0.13 meV.", "In the model this order is stable against every small turn, so no spiral, canting or other order lies lower.", "In a classical Monte Carlo (UppASD) it orders at 0.40 K, against 0.49 K in mean field. The order's stiffness depends on distant couplings, which stand in for all longer ones, so the Monte Carlo's figure is rough. The Curie–Weiss temperature is +0.49 K for these classical spins.", "Magnons, by UppASD's linear spin-wave theory without anisotropy: their band is 0.09 meV wide, and the stiffness D of ħω = Dq² is 0.73 meV Å². That is an exchange stiffness A of 0.00 pJ/m. But the long waves depend too much on distant couplings for that to be given as a value.", "The remaining notes are on the crystal's structure and ground state.", "The magnetic order is undecided, since the lowest states are too close to rank with confidence. The spins lie 8.2 Å or more apart and hardly couple, so they would be paramagnetic at all but the lowest temperatures.", "The gap depends on the order: in r²SCAN+U and on the same k-points, another state, with opposed spins and no net moment, has a gap that is 0.06 eV wider."]}, "run_times": {"this_property": ["r²SCAN+U single point, 8 runs (spin-polarised): from 47 s (20 atoms, 18 k-points) to 5.8 min (40 atoms, 12 k-points) on 16 vCPUs (Intel Xeon), summing to 20 min.", "r²SCAN+U single point, 2 runs (20 atoms, 16 k-points, spin-polarised): 81 s to 3.8 min each on 4 vCPUs (Intel Xeon).", "UppASD, classical Heisenberg Monte Carlo temperature scan with the model's ground state and spin waves (1 spin and 6 couplings per cell, supercells of some thousands of spins): 19 s on 16 vCPUs (AMD EPYC).", "Together these used 5.8 vCPU-hours."]}}